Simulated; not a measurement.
{"formula": "MgHgSe2", "space_group": "Pna2_1", "property": "dielectric response", "method": {"name": "r²SCAN perturbation theory for the field, and r²SCAN+rVV10 finite displacements for the vibrations, at 0 K", "program": "dft", "known_error": "In our tests against measurements, in r²SCAN, electronic permittivities of main-group and closed-shell compounds were typically 4% too high (65 crystals), and static ones under 20 were 4% off (85, mostly measured at room temperature)."}, "notes": ["In our tests on crystals that have gaps under 1.5 eV and no Pb or Bi, the electronic permittivity was up to 40% off.", "The indices and the reflectance, at normal incidence, hold well below the gap and above the vibrations, and the polarisability is by Clausius and Mossotti's relation. A single permittivity is a mean over directions, and the single index and the reflectance follow from the mean electronic permittivity. The principal indices are listed lowest first, and the birefringence is their spread.", "Tensors have x along a and y in the plane of a and b, and a Born tensor is that of the atom at its site's listed position, with a row for each direction of the field. An element's sites are numbered in the structure's order.", "The listed frequencies are harmonic, at Γ and transverse, with each degenerate set given once. Stability away from Γ wasn't calculated.", "The static permittivity is for a cell that keeps its shape, so it leaves out any part from a piezoelectric strain.", "The values leave out spin–orbit coupling.", "The remaining notes are on the crystal's structure and ground state.", "The gap in r²SCAN+rVV10 is typically 20 to 30% too narrow, by our tests."], "caution": "Some of these results are doubtful; see the notes after them.", "values": {"static_permittivity": 12.0, "electronic_permittivity": 6.34, "ionic_permittivity": 5.63, "refractive_index": 2.52, "principal_refractive_indices": [2.503, 2.516, 2.534], "birefringence": 0.031, "reflectance_below_the_gap": 0.186, "electronic_polarisability_Å3_per_formula_unit": 16.8, "static_permittivity_tensor": [[12.4, 0, 0], [0, 11.0, 0], [0, 0, 12.5]], "electronic_permittivity_tensor": [[6.26, 0, 0], [0, 6.33, 0], [0, 0, 6.42]], "born_charges_e": [{"site": "Mg", "mean": 1.93, "tensor": [[1.86, 0.33, 0.14], [-0.18, 1.96, 0.29], [-0.16, -0.29, 1.98]]}, {"site": "Hg", "mean": 2.57, "tensor": [[2.57, -0.31, -0.13], [0.17, 2.48, -0.27], [0.15, 0.29, 2.65]]}, {"site": "Se1", "mean": -2.27, "tensor": [[-2.32, -0.04, -0.07], [0.12, -2.22, -0.1], [0, -0.07, -2.28]]}, {"site": "Se2", "mean": -2.23, "tensor": [[-2.11, 0.05, 0.04], [-0.17, -2.22, 0.03], [0.02, 0.02, -2.35]]}], "infrared_active_frequencies_cm-1": [22, 24, 27, 35, 43, 44, 55, 59, 70, 76, 110, 132, 134, 138, 149, 150, 155, 160, 161, 162, 163, 165, 173, 178, 270, 274, 279, 280, 282, 287, 287, 288, 291], "permittivity_that_each_adds": [0.01, 0.25, 0.29, 0.21, 0.06, 0.0, 0.83, 0.49, 0.21, 0.33, 0.03, 0.5, 0.28, 0.08, 0.0, 0.02, 0.03, 0.39, 0.0, 0.25, 0.02, 0.04, 0.03, 0.01, 0.19, 0.2, 0.0, 0.16, 0.27, 0.09, 0.08, 0.0, 0.27], "other_optical_frequencies_cm-1": [25, 32, 47, 75, 111, 135, 155, 163, 171, 280, 281, 293], "highest_polar_longitudinal_frequency_cm-1": 316}, "structure": {"cell": {"a": 7.405, "b": 8.5, "c": 6.979}, "sites": [["Mg", "4a", 0.084, 0.1243, 0], ["Hg", "4a", 0.0863, 0.6238, 0.0024], ["Se", "4a", 0.0766, 0.119, 0.3673], ["Se", "4a", 0.0884, 0.6323, 0.3841]], "relaxed_in": "r²SCAN+rVV10", "starting_structure": "a calculated one from the Alexandria database"}, "ground_state": {"method": "r²SCAN+rVV10", "program": "dft", "energy_above_hull_meV_per_atom": 37, "magnetic_order": "none"}, "notes_on_the_results": {"notes": ["The least direct gap is only 1.28 eV in r²SCAN+rVV10, whose gaps are usually too narrow, so the electronic permittivity and the figures that grow with it may be too large. In our tests r²SCAN's ε∞ was 7% above measurement in GaAs, but 29% in Cu₂O, whose band edge has d states.", "Of the 5.63 that the ions add to the mean permittivity, 0.83 comes from the vibration at 55 cm⁻¹ (kinetic energy 53% Se, 30% Hg and 18% Mg), 0.50 from that at 132 cm⁻¹ (67% Se and 26% Hg) and 0.49 from that at 59 cm⁻¹ (61% Se, 20% Mg and 18% Hg). The lowest vibration that adds 0.1 or more is at 24 cm⁻¹ (73% Hg and 24% Se), and adds 0.25. The polar vibrations' mean frequency, weighted by what each adds and taken over inverse squares, is 59 cm⁻¹.", "The lowest optical vibration's kinetic energy is 81% Hg and 18% Se, and the highest one's 87% Mg and 13% Se."]}, "run_times": {"this_property": ["r²SCAN+rVV10 finite-difference Γ-point phonons with their ground state (16 atoms, 54 k-points): 12 min on 16 vCPUs (Intel Xeon).", "r²SCAN DFPT permittivity and Born charges with their ground state (16 atoms, 54 k-points, 128-point k-mesh for the density and further k-points of its own for the field's response): 5.5 min on 16 vCPUs (Intel Xeon).", "Together these used 4.6 vCPU-hours."]}}